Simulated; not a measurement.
{"formula": "CaGa2As2", "space_group": "P6_3/mmc", "property": "point defect", "of": {"defect": "Ga vacancy"}, "method": {"name": "HSE06 supercell at one k-point, with the atoms held where r²SCAN left them after a search in PBEsol, and corrected for its size", "program": "VASP 6.6.1, with our DFT code for the band gap and the permittivities, and pydefect 0.10.1 for the correction"}, "notes": ["Charges from +3 to −3 were calculated, in a supercell of 70 atoms whose images lie 10.5 Å apart. There, at one mean-value k-point, away from Γ, VASP relaxed 19 defect structures with PBEsol, and then, with r²SCAN, the best at each charge that the defect held. A relaxation stops, often at its first step in the second functional, once it is predicted to gain under 4 meV more in the first or 8 meV in the second, and that gain is counted. One that runs out of steps may have up to 50 meV left. The size correction (after Kumagai and Oba) uses a static permittivity of 16 to 20 by axis, from our DFT code's perturbation theory with r²SCAN. That functional gives this crystal a direct gap of only 0.44 eV, so the permittivity is a rough one, from a coarse k-mesh that avoids the points of high symmetry.", "Only the nearest neighbours are listed, so longer bonds may be left out."], "caution": "Some of these results are doubtful; see the notes after them.", "structure": {"cell": {"a": 3.975, "c": 16.729}, "sites": [["Ca", "2a", 0, 0, 0], ["Ga", "4f", "1/3", "2/3", 0.1769], ["As", "4f", "1/3", "2/3", 0.6153]], "relaxed_in": "r²SCAN", "starting_structure": "a guess, made by putting other elements into another crystal's structure, and relaxing or resizing it with learned potentials"}, "values": {"host_band_gap_eV": 0.48, "stable_charges": null, "transition_levels": [{"charges": "0/-1", "above_valence_band_eV": null, "below_conduction_band_eV": null}, {"charges": "-1/-2", "above_valence_band_eV": null, "below_conduction_band_eV": null}, {"charges": "-2/-3", "above_valence_band_eV": null, "below_conduction_band_eV": null}]}, "ground_state": {"method": "r²SCAN", "program": "our DFT code", "energy_above_hull_meV_per_atom": 0, "magnetic_order": "none"}, "notes_on_the_results": {"notes": ["VASP then ran HSE06 on two of the defect's structures and on the perfect cell, with the atoms held. Those are the states that were stable in r²SCAN or might become so, and the hybrid hasn't tested any other charge. The valence-band top is the perfect cell's highest level, moved by r²SCAN's step from its k-point to the true top, and the gap of 0.5 eV is HSE06's by our DFT code.", "As the Fermi level rises through the gap, the defect's charge seems to go from 0 to −1, then −2, then −3. (0/−1) isn't settled: at a charge of 0, a further hole may well be held like the one before it, but this method can't show by how much. (−1/−2) isn't settled: at a charge of −1, a further hole may well be held like the one before it, but this method can't show by how much. (−2/−3) isn't settled: at a charge of −2, its hole might trap itself in so polar a crystal, and no distortion that would trap it was calculated. It isn't known whether the defect can turn positive.", "Counting from the valence-band top, the study from r²SCAN's energies, in the same gap, has (0/−1) not settled; (−1/−2) not settled; (−2/−3) not settled. Not all of that study's levels are settled.", "At a charge of −3, one Ga atom nearby moves 1.0 Å, to lie between two empty sites, and then has 6 As at 3.01 to 3.36 Å.", "The study in r²SCAN has these doubts, which the hybrid hasn't tested. Two or more of the vacancy's holes can bond the anions around it in many ways, and the search began from few of those. In our tests on cations' vacancies a wider one lowered some states by over 1 eV, and changed the stable charges of 25 of 38, mostly by adding a positive one low in the gap. So at the charges that hold that many holes the energy may be too high, and a stable charge or a level may be missing or wrong.", "The remaining notes are on the crystal's structure and ground state.", "In r²SCAN, a gap as narrow as this crystal's is often half the real one, or less."], "on_the_method": {"known_error": "This sort of defect wasn't checked systematically, but donors' levels deeper than 0.1 eV were 0.3 eV from measured ones on average, and anion vacancies' 0.5 eV."}}, "run_times": {"this_property": ["Our DFT code, r²SCAN single point (10 atoms, 72 k-points): 11 s on 4 vCPUs (Intel Xeon).", "Our DFT code, HSE06 single point with band energies, 2 runs (10 atoms, 98 k-points): 47 s (bands at 1 k-point) and 58 s (bands at 3 k-points) on 16 vCPUs (AMD EPYC).", "Our DFT code, r²SCAN single point with band energies (10 atoms, 128 k-points, bands at 4 k-points): 11 s on 4 vCPUs (Intel Xeon).", "Our DFT code, r²SCAN DFPT permittivity and Born charges with their ground state (10 atoms, 72 k-points): 87 s on 16 vCPUs (AMD EPYC).", "Our DFT code, r²SCAN DFPT Γ-point phonons with their ground state (10 atoms, 72 k-points): 12 min on 16 vCPUs (Intel Xeon).", "pydefect, finite-size charge corrections, 22 runs: 2 to 4 s each on 4 vCPUs, summing to 53 s.", "Its runs, timed or not, include those on the perfect crystal, and the semilocal search for the defect's structures."]}}